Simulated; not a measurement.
{"formula": "CsUVO6", "space_group": "P2_1/c", "property": "surface energy and band edges", "of": {"face": "(0 2 1)", "termination": "O (out of CsUV2O9), with CsUV2O8 (out of CsUV2O9) at 1.30 Å and O at 1.72 Å beneath it as cut"}, "method": {"name": "r²SCAN on a slab, with HSE06 for the band edges that are marked so", "program": "dft", "known_error": "In our tests on ten faces, ionisation energies were on average 0.4 eV off in HSE06 and 0.8 in r²SCAN, and up to 1.1 and 1.7 too low (MgO), and seven faces' affinities 0.3 and 0.4 eV off on average, and up to 0.9 and 1.2; the surface energy is untested."}, "notes": ["The band edges are the crystal's own, and leave out the face's states in the gap.", "The cut isn't flat, but goes round some atoms.", "The slab is bare and stoichiometric. A learned potential (PET-OMat) chose its cut and starting positions, from which r²SCAN relaxed it, with its middle held. A reconstruction may have been missed.", "The remaining notes are on the crystal's structure and ground state.", "Where empty 5f levels set the gap, that in r²SCAN can be far narrower than a hybrid functional's, and we haven't tested it against measurement.", "With spin–orbit coupling a gap in r²SCAN is usually too narrow, so it needn't be nearer the real one than the gap without."], "caution": "The crystal's structure or ground state is in some doubt; see the notes after the results.", "values": {"surface_energy_J_per_m2": 0.54, "ionisation_energy_eV": 6.77, "electron_affinity_eV": 4.34, "ionisation_energy_hse06_eV": 7.62, "electron_affinity_hse06_eV": 3.71, "gap_at_face_eV": 1.69, "filled_surface_states_above_valence_top_eV": 0.74, "tensile_surface_stress_averaged_over_directions_N_per_m": 0.4, "outer_atoms_move_out_from_slab_middle_A": {"O": -0.24}}, "structure": {"cell": {"a": 7.443, "b": 8.424, "c": 10.529, "beta": 105.81}, "sites": [["Cs", "4e", 0.0378, 0.2306, 0.3641], ["U", "4e", 0.4873, 0.021, 0.1806], ["V", "4e", 0.3963, 0.6481, 0.9439], ["O", "4e", 0.1762, 0.6327, 0.9301], ["O", "4e", 0.2403, 0.0639, 0.1236], ["O", "4e", 0.2667, 0.023, 0.7613], ["O", "4e", 0.4234, 0.7091, 0.7841], ["O", "4e", 0.466, 0.0595, 0.3938], ["O", "4e", 0.4682, 0.6566, 0.5055]], "relaxed_in": "r²SCAN", "starting_structure": "a measured one from the Crystallography Open Database", "slab": {"atoms": 180, "thickness_A": 19.4, "surface_cell": {"a": 7.44, "b": 22.01, "gamma": 94.4}}}, "ground_state": {"method": "r²SCAN", "program": "dft", "energy_above_hull_meV_per_atom": 0, "magnetic_order": "none"}, "notes_on_the_results": {"notes": ["The band edges in HSE06 rest on its gap for the crystal, of 3.91 eV. Spin–orbit coupling, which is left out, may narrow this gap, as it does those of UO₃'s forms by 0.4 to 1.0 eV (Wei et al., 2025). Without it, HSE06's gaps for four of those are 0.3 to 1.3 eV wider than the measured ones. A uranyl group also absorbs light from about 2.5 eV (Skrodzki et al., 2018, Sci. Rep. 8, 11629), by an excitation within the group, which a band gap leaves out.", "The cut breaks 9.8 Cs–O (3.06 to 3.51 Å), 3.7 U–O (2.34 to 2.37 Å) and 2.4 V–O (1.80 to 1.94 Å) bonds per nm², for the two new faces together.", "The values leave out spin–orbit coupling, which takes the crystal's gap from 2.43 to 2.06 eV, and can move both band edges.", "Another cut of this face gives 0.59 J/m².", "The remaining notes are on the crystal's structure and ground state.", "Learned potentials relaxed some other structures of this formula and put them higher, and DFT didn't calculate them, so one may still be lower.", "The ground state's band edges weren't searched for again with spin–orbit coupling, so its gap with that may be too wide."]}, "run_times": {"this_property": ["The learned potential PET-OMat, first guess at the structure, which DFT may not use (36 atoms): 10 s on 4 vCPUs (Intel Xeon).", "The learned potential PET-OMat, screening and relaxations of candidate slabs, 4 runs: from 3.6 min (at most 128 atoms, 1 face) to 15 min (at most 128 atoms, 14 faces) on 16 vCPUs, summing to 29 min.", "r²SCAN relaxation in a fixed cell, 12 runs (cell with vacuum): from 35 s (72 atoms, 4 k-points, 5 steps) to 4.2 min (180 atoms, 3 k-points, 8 steps) on 16 vCPUs (AMD EPYC), summing to 19 min.", "r²SCAN single point, 20 runs: from 11 s (36 atoms, 24 k-points) to 1.8 min (180 atoms, 3 k-points, cell with vacuum) on 16 vCPUs (AMD EPYC), summing to 15 min.", "r²SCAN single point (36 atoms, 21 k-points): 27 s on 4 vCPUs (AMD EPYC).", "r²SCAN single point with band energies, 6 runs (cell with vacuum): from 88 s (108 atoms, 6 k-points, bands at 14 k-points) to 4.1 min (180 atoms, 3 k-points, bands at 11 k-points) on 16 vCPUs (AMD EPYC), summing to 16 min.", "r²SCAN single point with band energies, 2 runs (36 atoms, bands at 1 k-point): 19 s (12 k-points) and 21 s (18 k-points) on 4 vCPUs (AMD EPYC).", "HSE06 single point with band energies (36 atoms, 18 k-points, bands at 1 k-point): 3.7 min on 32 vCPUs (AMD EPYC).", "HSE06 single point, 6 runs (cell with vacuum): from 30 min (72 atoms, 4 k-points) to 1.8 h (108 atoms, 2 k-points) on 32 vCPUs, summing to 5.7 h.", "Together these used 204 vCPU-hours.", "These runs were for 6 cuts of its faces together."]}}